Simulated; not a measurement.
{"formula": "Y3CuSiS7", "space_group": "P6_3", "property": "point defect", "of": {"defect": "P on Si's site"}, "method": {"name": "HSE06 supercell at one k-point, with the atoms held where r²SCAN left them after a search in PBEsol, and corrected for its size", "program": "VASP 6.6.1, with our DFT code for the band gap and the permittivities, and pydefect 0.10.1 for the correction"}, "notes": ["Charges from +1 to −3 were calculated, in a supercell of 48 atoms whose images lie 9.9 Å apart. There, at one mean-value k-point, away from Γ, VASP relaxed 21 defect structures with PBEsol, and then, with r²SCAN, the best at each charge that the defect held. A relaxation stops, often at its first step in the second functional, once it is predicted to gain under 4 meV more in the first or 8 meV in the second, and that gain is counted. One that runs out of steps may have up to 50 meV left. The size correction (after Kumagai and Oba) uses a static permittivity of 14.5 to 17.0 by axis.", "Only the nearest neighbours are listed, so longer bonds may be left out.", "The remaining notes are on the crystal's structure and ground state.", "r²SCAN puts Cu's and Ag's filled d levels too high, so such a compound's gap is typically 0.6 to 1.1 eV too narrow, and can close."], "caution": "Some of these results are doubtful; see the notes after them.", "structure": {"cell": {"a": 9.887, "c": 5.704}, "sites": [["Y", "6c", 0.1291, 0.3574, 0], ["Cu", "2a", 0, 0, 0.4558], ["Si", "2b", "1/3", "2/3", 0.5892], ["S", "2b", "1/3", "2/3", 0.2209], ["S", "6c", 0.0941, 0.2565, 0.4713], ["S", "6c", 0.1072, 0.5835, 0.7375]], "relaxed_in": "r²SCAN", "starting_structure": "a calculated one from the Materials Project"}, "values": {"host_band_gap_eV": 2.75, "stable_charges": null, "transition_levels": [{"charges": "+1/-1", "above_valence_band_eV": null, "below_conduction_band_eV": null}, {"charges": "-1/-3", "above_valence_band_eV": null, "below_conduction_band_eV": null}]}, "ground_state": {"method": "r²SCAN", "program": "our DFT code", "energy_above_hull_meV_per_atom": 0, "magnetic_order": "none"}, "notes_on_the_results": {"notes": ["VASP then ran HSE06 on four of the defect's structures and on the perfect cell, with the atoms held. Those are the states that were stable in r²SCAN or might become so, and the hybrid hasn't tested any other charge. The valence-band top is the perfect cell's highest level, moved by r²SCAN's step from its k-point to the true top, and the gap of 2.7 eV is HSE06's by our DFT code.", "As the Fermi level rises through the gap, the defect's charge seems to go from +1 to −1, then −3. (+1/−1) isn't settled: at a charge of 0, the search for a trapped electron found only one that has at most a quarter of its orbital on any one atom, and whose depth this method can't give. Such a carrier can still be a small polaron that one atom shares with its neighbours. By r²SCAN or r²SCAN+rVV10, with the self-interaction taken out, most that we examined had over two thirds of their orbital on seven atoms. Whatever that state's energy, the charges +1 and −1 cross 2.26 eV above the valence-band top and 0.49 eV below the conduction-band bottom, so the donor level is at least that deep. The charge of −1 may not be stable at all, since the state at a charge of 0 may lie lower. (−1/−3) isn't settled, and came out 2.65 eV above the valence-band top and 0.10 eV below the conduction-band bottom. It takes more than one electron at once (negative U), and there the charge −2 lies 0.22 eV higher.", "Counting from the valence-band top, the study from r²SCAN's energies, in the same gap, has (+1/−1) unsettled at 2.24 eV; (−1/−3) at 2.64 eV.", "At a charge of +1, it has 4 S at 2.04 to 2.07 Å, where Si had 4 S at 2.10 to 2.13 Å. At a charge of −1, it has 3 S at 2.05 to 2.15 Å, where Si had 4 S at 2.10 to 2.13 Å (of which 1 S is now 3.57 Å away), and lies 1.2 Å off the site, and one S atom has moved 0.8 Å off its site. At a charge of −3, it has 2 S at 2.05 to 2.13 Å, where Si had 4 S at 2.10 to 2.13 Å (of which 2 S are now 3.26 to 3.86 Å away), and lies 1.7 Å off the site, and one S atom has moved 0.9 Å off its site.", "That near the conduction-band bottom, and at so high a charge, (−1/−3) may not lie in the gap at all, given the error of the correction for the cell's size.", "HSE06 often makes so wide a gap too narrow, by a few tenths of an eV or, in the widest, by over 2 eV, so levels may lie further from one edge or both than is given, and one just inside the true gap may be missed."], "on_the_method": {"known_error": "Twenty donors' levels were 0.13 eV from measured ones on average, but the eight deeper than 0.1 eV were 0.3 off and the worst 1.2."}}, "run_times": {"this_property": ["Our DFT code, r²SCAN single point (24 atoms, 36 k-points): 24 s on 4 vCPUs (Intel Xeon).", "Our DFT code, HSE06 single point with band energies (24 atoms, 36 k-points, bands at 2 k-points): 3.7 min on 16 vCPUs (Intel Xeon).", "Our DFT code, r²SCAN single point with band energies (24 atoms, 45 k-points, bands at 4 k-points): 35 s on 4 vCPUs (Intel Xeon).", "Our DFT code, r²SCAN DFPT Γ-point phonons, permittivity and Born charges with their ground state (24 atoms, 45 k-points, further k-points of its own for the field's response): 1.9 min on 16 vCPUs (AMD EPYC).", "pydefect, finite-size charge corrections, 30 runs: 1 to 5 s each on 4 vCPUs (AMD EPYC), summing to 95 s.", "Its runs, timed or not, include those on the perfect crystal, and the semilocal search for the defect's structures."]}}